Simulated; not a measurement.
{"formula": "Ca6IrPt", "space_group": "P-31c", "property": "orbital make-up of the electronic states", "method": {"name": "r²SCAN, with Löwdin's projections of the states", "program": "our DFT code", "known_error": "In our tests on 61 crystals, our DFT code and VASP agreed within 0.05 eV on a centre and 1 point on a share nine times in ten, but another choice of orbitals often changes a share by 10 to 60% of itself, and typically moves a centre by 0.1 eV, or by 0.3 for an early metal's d and 0.7 for a metal's p."}, "notes": ["Our DFT code projects the states on free atoms' orbitals, made orthogonal by Löwdin's method, and our own script averages over energy, so counts and shares are approximate.", "A shell's centre is the mean energy of the middle 80% of its filled states, over all its element's atoms, and its marks are the means around their 10% and 90% points. Its count includes its share of the bonds, so a formally empty shell has one too.", "Energies are from the Fermi level, and states are counted down to −12 eV. A shell may have gaps between its marks, so its centre is a mean and needn't be a level. Weight in a distant band can pull a mark far out, and the centre too.", "Densities of states are of both spins, and are converged to about 5%, except beside narrow peaks and in dips. Those at the Fermi level are averaged over about 0.1 eV, so beside a steep edge they take in its tail.", "The empty d shell of Ca is projected on for the shares, and not for the counts.", "The d shell of Ca is wide enough to take in part of the neighbours' states, so its weight at the Fermi level can be too high.", "These states are calculated without spin–orbit coupling, which would split Ir 5d and Pt 5d."], "caution": "Some of these results are doubtful; see the notes after them.", "structure": {"cell": {"a": 6.852, "c": 13.388}, "sites": [["Ca", "12i", 0.0071, 0.3305, 0.1225], ["Ir", "2b", 0, 0, 0], ["Pt", "2c", "1/3", "2/3", 0.25]], "relaxed_in": "r²SCAN", "starting_structure": "a calculated one from the Alexandria database"}, "values": {"filled_shells": {"Ir 5d": {"electrons_per_atom": 9.0, "centre_eV": -1.96, "lower_mark_eV": -2.1, "upper_mark_eV": -1.7}, "Pt 5d": {"electrons_per_atom": 9.6, "centre_eV": -3.13, "lower_mark_eV": -3.2, "upper_mark_eV": -3.0}}, "states_at_the_fermi_level_per_eV_per_atom": 0.51, "mean_states_per_eV_per_atom_in_ranges_from_the_fermi_level": {"−1.5 to 0 eV": 0.48, "−0.3 to 0 eV": 0.53, "0 to 0.3 eV": 0.51, "0 to 1.5 eV": 0.75}, "shares_at_the_fermi_level_percent": {"Ca 3d": 53, "Ir 5d": 3, "Pt 5d": 1, "the rest": 43}, "states_at_the_fermi_level_per_eV_per_atom_of_its_element": {"Ca 3d": 0.36, "Ir 5d": 0.12, "Pt 5d": 0.053}}, "ground_state": {"method": "r²SCAN", "program": "our DFT code", "energy_above_hull_meV_per_atom": 53, "magnetic_order": "none"}, "notes_on_the_results": {"notes": ["Within 1.5 eV of the Fermi level the density of states, per eV and atom and averaged over about 0.1 eV, is highest (0.99) at the upper end of that range. Within 1.5 eV of the Fermi level it is lowest (0.32) at −0.40 eV.", "The rest of the states lies in shells that aren't named, such as most elements' outer s, or in no orbital, as between the atoms. At the Fermi level it is so large that the named shells are a poor description. Most metals' empty p shells aren't projected on, so their neighbours' counts and shares take in part of that weight."]}, "run_times": {"this_property": ["Our DFT code, r²SCAN single point with density of states, 2 runs (16 atoms, 108 k-points, 605-point k-mesh for the density of states): 52 to 55 s each on 16 vCPUs (Intel Xeon).", "Of these, the runs added for the analysis of the shells (methods run: r²SCAN) used 14 vCPU-minutes.", "Of these, the runs added for the analysis of the Fermi level (methods run: r²SCAN) used 15 vCPU-minutes.", "A calculation may also rest on runs that weren't added for it."]}}